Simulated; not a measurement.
{"formula": "La3NiSn7", "space_group": "Amm2", "property": "relaxed structure and formation energy", "method": {"name": "r²SCAN", "program": "dft", "known_error": "On alloys and other crystals with few anions or none in our tests, it missed measured formation enthalpies by 0.05 eV per atom and volumes by 1.5% on average. Its competing phases and elements may have used any of our builds. Put on one zero, their energies agreed within 0.13 meV per atom in nine of ten, but about one magnetic run in fifty ended in another state."}, "notes": ["A learned potential took the relaxation's first steps, and DFT finished it. No distortion of lower symmetry was looked for, except any that an order of spins or orbitals brings, so the crystal may be unstable against one.", "The values with spin–orbit coupling rest on a further run, with no atom moved. All the others leave it out.", "The hull is built from a list of measured and predicted phases of these elements, in the same method. Most of those were relaxed by a learned potential and then loosely by DFT, which in a few left the potential's cell as it was.", "In our tests the cohesive energies of 22 transition metals missed by 0.4 eV per atom on average, and a compound carries its elements' errors in proportion.", "The states at the Fermi level are averaged over about 0.1 eV.", "A label such as La1 counts that element's sites, in the structure's order.", "The formation energy is relative to double hcp La, ferromagnetic fcc Ni and grey Sn.", "Our list of phases has no other structure of this formula, so none was compared.", "r²SCAN puts grey tin, the reference for Sn, about 0.1 eV per atom too far below white tin, the metal (against the real difference in Mehl et al., arXiv:2010.07168). So a metal's formation energy can be about 0.1 eV too high for each Sn atom, as our fit to measured intermetallics also finds, with a wide scatter. That changes its energy above the hull only where elemental Sn is a competing phase."], "values": {"formation_energy_eV_per_atom": -0.656, "energy_above_hull_meV_per_atom": 9, "cohesive_energy_eV_per_atom": 4.23, "band_gap_eV": 0.0, "states_at_fermi_level_per_eV_per_atom": 0.41, "unenhanced_sommerfeld_coefficient_mJ_per_K2_per_mol_of_atoms": 0.97, "density_g_per_cm3": 7.36, "volume_Å3_per_atom": 26.78, "magnetic_order": "none", "formation_energy_with_spin_orbit_eV_per_atom": -0.657, "band_gap_with_spin_orbit_eV": 0.0, "states_at_fermi_level_with_spin_orbit_per_eV_per_atom": 0.41, "dimensions_of_bonding": 3, "is_polar": true, "nearest_neighbours_Å": {"Ni–Sn": 2.52, "Sn–Sn": 2.94, "La–Sn": 3.26}, "neighbours": {"La1": "10 Sn at 3.39 to 3.62 Å and 4 Ni at 3.61 Å", "La2": "10 Sn (4 at 3.36, 4 at 3.44 and 2 at 3.55 Å)", "La3": "12 Sn at 3.26 to 3.50 Å and 1 Ni at 3.51 Å", "Ni": "5 Sn (3 at 2.52 and 2 at 2.54 Å) and 5 La (1 at 3.51 and 4 at 3.61 Å)", "Sn1": "4 La at 3.26 Å and 8 Sn at 3.34 to 3.51 Å [cuboctahedron]", "Sn2 and Sn4": "2 Ni at 2.52 to 2.54 Å (131° apart), 6 Sn at 3.25 to 3.51 Å and 4 La at 3.36 to 3.50 Å", "Sn3 and Sn5": "6 Sn at 3.25 to 3.38 Å and 4 La at 3.44 to 3.50 Å", "Sn6": "1 Ni at 2.52 Å, 2 Sn at 2.94 Å and 6 La (4 at 3.39 and 2 at 3.55 Å)", "Sn7": "2 Sn at 2.94 Å (102° apart) and 6 La (4 at 3.36 and 2 at 3.62 Å)"}, "lowest_mixture_of_other_formulas": [{"formula": "La2Sn5", "space_group": "Cmmm", "share_of_atoms": 0.424, "formation_energy_eV_per_atom": -0.641, "structure_is_from": "the Materials Project"}, {"formula": "La3Ni2Sn7", "space_group": "Cmmm", "share_of_atoms": 0.364, "formation_energy_eV_per_atom": -0.664, "structure_is_from": "the Materials Project"}, {"formula": "La2NiSn4", "space_group": "Amm2", "share_of_atoms": 0.212, "formation_energy_eV_per_atom": -0.716, "structure_is_from": "the Materials Project"}], "energy_above_that_mixture_meV_per_atom": 9}, "structure": {"cell": {"a": 4.625, "b": 4.575, "c": 27.843}, "sites": [["La", "2a", 0, 0, 0], ["La", "2a", 0, 0, 0.3694], ["La", "2b", 0.5, 0, 0.6827], ["Ni", "2b", 0.5, 0, 0.5565], ["Sn", "2a", 0, 0, 0.1894], ["Sn", "2a", 0, 0, 0.5946], ["Sn", "2a", 0, 0, 0.777], ["Sn", "2b", 0.5, 0, 0.0943], ["Sn", "2b", 0.5, 0, 0.278], ["Sn", "2b", 0.5, 0, 0.466], ["Sn", "2b", 0.5, 0, 0.8998]], "relaxed_in": "r²SCAN", "before_relaxation": {"source": "a calculated one, made by putting other elements into a structure from the Materials Project or the Crystallography Open Database and relaxing it with the learned potential PET-OMat", "space_group": "Amm2", "cell": {"a": 4.635, "b": 4.6, "c": 27.82}, "sites": [["La", "2a", 0, 0, 0], ["La", "2a", 0, 0, 0.3706], ["La", "2b", 0.5, 0, 0.6834], ["Ni", "2b", 0.5, 0, 0.5567], ["Sn", "2a", 0, 0, 0.1884], ["Sn", "2a", 0, 0, 0.5957], ["Sn", "2a", 0, 0, 0.7777], ["Sn", "2b", 0.5, 0, 0.0955], ["Sn", "2b", 0.5, 0, 0.2783], ["Sn", "2b", 0.5, 0, 0.4655], ["Sn", "2b", 0.5, 0, 0.8983]]}}, "notes_on_the_results": {"notes": ["The relaxed crystal is itself among the listed phases, one built by analogy with a form of Nd₃NiSn₇.", "No lower state came from starting with parallel spins."]}, "run_times": {"relaxation_and_ground_state": ["The learned potential PET-OMat, first guess at the structure, which DFT may not use (11 atoms): 11 s on 4 vCPUs (AMD EPYC).", "r²SCAN single point, 4 runs (11 atoms): from 27 s (120 k-points, light settings) to 73 s (120 k-points, spin-polarised, light settings) on 4 vCPUs (Intel Xeon), summing to 3.5 min.", "r²SCAN single point (11 atoms, 432 k-points): 16 s on 16 vCPUs (AMD EPYC).", "r²SCAN relaxation (11 atoms, 160 k-points, 5 steps): 39 s on 16 vCPUs (Intel Xeon).", "r²SCAN single point with band energies (11 atoms, 243 k-points, bands at 166 k-points): 44 s on 16 vCPUs (Intel Xeon).", "r²SCAN single point with density of states (11 atoms, 100 k-points, 800-point k-mesh for the density of states): 24 s on 16 vCPUs (Intel Xeon).", "r²SCAN+SOC single point with density of states (11 atoms, 100 k-points, 800-point k-mesh for the density of states): 95 s on 16 vCPUs (Intel Xeon).", "Together these used 73 vCPU-minutes."]}}